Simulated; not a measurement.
{"formula": "C11H14BCoF4", "space_group": "Cc", "property": "electric field gradients and quadrupole couplings", "method": {"name": "r²SCAN+rVV10", "program": "dft", "known_error": "In our tests on 74 crystals, 83 quadrupole couplings of various elements lay typically 10% from the measured ones, and within 25% four times in five, though small ones can be far off."}, "notes": ["The gradients are for atoms at rest. Vzz is the tensor's principal value of largest size. A coupling is the size of eQVzz/h, for the isotope's tabulated quadrupole moment Q (Stone, IAEA, INDC(NDS)-0833, 2021). A site's number counts its element's sites in the structure's order.", "Our tests had no ²H. Where water or a CH₃, NH₃ or NH₄ group turns, a measured coupling is an average, and can be far smaller.", "The remaining notes are on the crystal's structure and ground state.", "In a crystal of molecules, the gap in r²SCAN+rVV10 was typically 35 to 45% narrower than by G₀W₀ in our tests."], "structure": {"cell": {"a": 11.071, "b": 10.397, "c": 9.421, "beta": 91.45}, "sites": [["Co", "4a", -0.0003, 0.2491, 0.0054], ["B", "4a", 0.0513, 0.3208, 0.5092], ["C", "4a", 0.1286, 0.11, 0.017], ["C", "4a", 0.1343, 0.1885, 0.1402], ["C", "4a", 0.1468, 0.1918, 0.8967], ["C", "4a", 0.1559, 0.3182, 0.0961], ["C", "4a", 0.165, 0.3194, 0.9463], ["C", "4a", 0.3649, 0.3622, 0.4039], ["C", "4a", 0.3741, 0.2283, 0.6627], ["C", "4a", 0.3738, 0.237, 0.3471], ["C", "4a", 0.377, 0.1213, 0.4275], ["C", "4a", 0.3849, 0.1174, 0.5781], ["C", "4a", 0.3965, 0.4738, 0.3112], ["H", "4a", 0.1107, 0.0079, 0.0138], ["H", "4a", 0.1202, 0.1587, 0.2484], ["H", "4a", 0.1432, 0.1632, 0.7864], ["H", "4a", 0.1567, 0.4011, 0.1646], ["H", "4a", 0.1729, 0.4039, 0.881], ["H", "4a", 0.3001, 0.3843, 0.4839], ["H", "4a", 0.3009, 0.2954, 0.646], ["H", "4a", 0.3154, 0.4928, 0.7533], ["H", "4a", 0.4018, 0.2271, 0.2379], ["H", "4a", 0.4078, 0.221, 0.7713], ["H", "4a", 0.3996, 0.0334, 0.3721], ["H", "4a", 0.4221, 0.0293, 0.6231], ["H", "4a", 0.4304, 0.4447, 0.8735], ["H", "4a", 0.4627, 0.448, 0.2321], ["F", "4a", 0.0807, 0.3914, 0.3883], ["F", "4a", 0.0982, 0.1958, 0.4998], ["F", "4a", 0.1009, 0.3813, 0.6308], ["F", "4a", 0.4253, 0.1852, 0.0185]], "relaxed_in": "r²SCAN+rVV10", "starting_structure": "a measured one from the Crystallography Open Database"}, "values": {"sites": {"Co": {"Vzz_1e21_V_per_m2": 13.4, "asymmetry": 0.59, "isotope": "59Co", "quadrupole_coupling_size_MHz": 136, "highest_NQR_line_MHz": 28.0}, "B": {"Vzz_1e21_V_per_m2": 0.05, "asymmetry": 0.58, "Vzz_axis": "at 44° to its shortest bond (to F)", "isotope": "11B", "quadrupole_coupling_size_MHz": 0.049, "highest_NQR_line_MHz": 0.026}, "C1": {"Vzz_1e21_V_per_m2": 3.06, "asymmetry": 0.37}, "C2": {"Vzz_1e21_V_per_m2": 3.25, "asymmetry": 0.27}, "C3": {"Vzz_1e21_V_per_m2": 2.95, "asymmetry": 0.26}, "C4": {"Vzz_1e21_V_per_m2": 3.17, "asymmetry": 0.38}, "C5": {"Vzz_1e21_V_per_m2": 3.21, "asymmetry": 0.31}, "C6": {"Vzz_1e21_V_per_m2": 2.75, "asymmetry": 0.35}, "C7": {"Vzz_1e21_V_per_m2": 2.73, "asymmetry": 0.39}, "C8": {"Vzz_1e21_V_per_m2": 3.59, "asymmetry": 0.25}, "C9": {"Vzz_1e21_V_per_m2": 3.44, "asymmetry": 0.2}, "C10": {"Vzz_1e21_V_per_m2": 3.68, "asymmetry": 0.25}, "C11": {"Vzz_1e21_V_per_m2": 0.74, "asymmetry": 0.48}, "H1": {"Vzz_1e21_V_per_m2": 2.8, "asymmetry": 0.05, "isotope": "2H", "quadrupole_coupling_size_MHz": 0.194, "highest_NQR_line_MHz": 0.147}, "H2": {"Vzz_1e21_V_per_m2": 2.86, "asymmetry": 0.03, "isotope": "2H", "quadrupole_coupling_size_MHz": 0.198, "highest_NQR_line_MHz": 0.15}, "H3": {"Vzz_1e21_V_per_m2": 2.9, "asymmetry": 0.03, "isotope": "2H", "quadrupole_coupling_size_MHz": 0.2, "highest_NQR_line_MHz": 0.152}, "H4": {"Vzz_1e21_V_per_m2": 2.92, "asymmetry": 0.02, "isotope": "2H", "quadrupole_coupling_size_MHz": 0.202, "highest_NQR_line_MHz": 0.152}, "H5": {"Vzz_1e21_V_per_m2": 2.94, "asymmetry": 0.03, "isotope": "2H", "quadrupole_coupling_size_MHz": 0.203, "highest_NQR_line_MHz": 0.154}, "H6": {"Vzz_1e21_V_per_m2": 2.93, "asymmetry": 0.08, "isotope": "2H", "quadrupole_coupling_size_MHz": 0.203, "highest_NQR_line_MHz": 0.156}, "H7": {"Vzz_1e21_V_per_m2": 2.93, "asymmetry": 0.06, "isotope": "2H", "quadrupole_coupling_size_MHz": 0.203, "highest_NQR_line_MHz": 0.155}, "H8": {"Vzz_1e21_V_per_m2": 2.77, "asymmetry": 0.02, "isotope": "2H", "quadrupole_coupling_size_MHz": 0.192, "highest_NQR_line_MHz": 0.145}, "H9": {"Vzz_1e21_V_per_m2": 2.66, "asymmetry": 0.07, "isotope": "2H", "quadrupole_coupling_size_MHz": 0.184, "highest_NQR_line_MHz": 0.141}, "H10": {"Vzz_1e21_V_per_m2": 2.83, "asymmetry": 0.04, "isotope": "2H", "quadrupole_coupling_size_MHz": 0.196, "highest_NQR_line_MHz": 0.149}, "H11": {"Vzz_1e21_V_per_m2": 2.8, "asymmetry": 0.06, "isotope": "2H", "quadrupole_coupling_size_MHz": 0.193, "highest_NQR_line_MHz": 0.148}, "H12": {"Vzz_1e21_V_per_m2": 2.77, "asymmetry": 0.05, "isotope": "2H", "quadrupole_coupling_size_MHz": 0.191, "highest_NQR_line_MHz": 0.146}, "H13": {"Vzz_1e21_V_per_m2": 2.75, "asymmetry": 0.03, "isotope": "2H", "quadrupole_coupling_size_MHz": 0.19, "highest_NQR_line_MHz": 0.144}, "H14": {"Vzz_1e21_V_per_m2": 2.79, "asymmetry": 0.03, "isotope": "2H", "quadrupole_coupling_size_MHz": 0.193, "highest_NQR_line_MHz": 0.146}, "F1": {"Vzz_1e21_V_per_m2": 14.2, "asymmetry": 0.02}, "F2": {"Vzz_1e21_V_per_m2": 14.2, "asymmetry": 0.05}, "F3": {"Vzz_1e21_V_per_m2": 14.1, "asymmetry": 0.05}, "F4": {"Vzz_1e21_V_per_m2": 13.9, "asymmetry": 0.03}}}, "ground_state": {"method": "r²SCAN+rVV10", "program": "dft", "energy_above_hull_meV_per_atom": 112, "magnetic_order": "none"}, "notes_on_the_results": {"notes": ["By Löwdin's projections, B's p orbital along the axis of Vzz holds 0.52 electrons, and the two across it 0.52 each on average. These counts move charge from anions to cations, so they compare only between sites with like neighbours, and to about 0.03 electron. In our tests an imbalance of under 0.2 electron followed the gradient poorly.", "The remaining notes are on the crystal's structure and ground state.", "Its volume ends 8% smaller than in the measured structure from which it began. The calculation leaves out thermal and zero-point expansion."]}, "run_times": {"this_property": ["r²SCAN+rVV10 single point with electric field gradients (62 atoms, 75 k-points): 26 s on 16 vCPUs (AMD EPYC).", "r²SCAN+rVV10 single point (62 atoms, 75 k-points): 59 s on 16 vCPUs (Intel Xeon).", "Together these used 23 vCPU-minutes."]}}